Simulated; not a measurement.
{"formula": "Ti2Ta4C3Sb3", "space_group": "C2/c", "property": "orbital make-up of the electronic states", "method": {"name": "r²SCAN, with Löwdin's projections of the states", "program": "our DFT code", "known_error": "In our tests on 61 crystals, our DFT code and VASP agreed within 0.05 eV on a centre and 1 point on a share nine times in ten, but another choice of orbitals often changes a share by 10 to 60% of itself, and typically moves a centre by 0.1 eV, or by 0.3 for an early metal's d and 0.7 for a metal's p."}, "notes": ["Our DFT code projects the states on free atoms' orbitals, made orthogonal by Löwdin's method, and our own script averages over energy, so counts and shares are approximate.", "A shell's centre is the mean energy of the middle 80% of its filled states, over all its element's atoms, and its marks are the means around their 10% and 90% points. Its count includes its share of the bonds, so a formally empty shell has one too.", "Energies are from the Fermi level, and states are counted down to −17 eV. A shell may have gaps between its marks, so its centre is a mean and needn't be a level. Weight in a distant band can pull a mark far out, and the centre too.", "Densities of states are of both spins, and are converged to about 5%, except beside narrow peaks and in dips. Those at the Fermi level are averaged over about 0.1 eV, so beside a steep edge they take in its tail.", "The rest of the states lies in shells that aren't named, such as most elements' outer s, or in no orbital, as between the atoms. Most metals' empty p shells aren't projected on, so their neighbours' counts and shares take in part of that weight.", "These states are calculated without spin–orbit coupling, which would split Sb 5p and Ta 5d."], "structure": {"cell": {"a": 10.047, "b": 5.802, "c": 13.216, "beta": 104.69}, "sites": [["Ti", "8f", 0.0537, 0.082, 0.9158], ["Ta", "8f", 0.1106, 0.4134, 0.0823], ["Ta", "8f", 0.2242, 0.418, 0.4178], ["C", "4c", 0.25, 0.25, 0], ["C", "8f", 0.0823, 0.2468, 0.5], ["Sb", "4e", 0, 0.5879, 0.25], ["Sb", "8f", 0.1643, 0.0808, 0.2501]], "relaxed_in": "r²SCAN", "starting_structure": "a calculated one from the Open Quantum Materials Database"}, "values": {"filled_shells": {"Ti 3d": {"electrons_per_atom": 2.9, "centre_eV": -2.75, "lower_mark_eV": -7.1, "upper_mark_eV": -0.6}, "Ta 5d": {"electrons_per_atom": 4.0, "centre_eV": -3.67, "lower_mark_eV": null, "upper_mark_eV": -0.8}, "C 2p": {"electrons_per_atom": 3.3, "centre_eV": -4.67, "lower_mark_eV": -6.4, "upper_mark_eV": -3.0}, "Sb 5s": {"electrons_per_atom": 1.6, "centre_eV": -10.33, "lower_mark_eV": -12.3, "upper_mark_eV": -5.8}, "Sb 5p": {"electrons_per_atom": 3.5, "centre_eV": -3.99, "lower_mark_eV": -7.5, "upper_mark_eV": -1.1}}, "states_at_the_fermi_level_per_eV_per_atom": 0.26, "mean_states_per_eV_per_atom_in_ranges_from_the_fermi_level": {"−1.5 to 0 eV": 0.42, "−0.3 to 0 eV": 0.25, "0 to 0.3 eV": 0.39, "0 to 1.5 eV": 0.57}, "shares_at_the_fermi_level_percent": {"Ta 5d": 43, "Ti 3d": 30, "Sb 5p": 15, "C 2p": 6, "Sb 5s": 2, "the rest": 4}, "states_at_the_fermi_level_per_eV_per_atom_of_its_element": {"Ti 3d": 0.46, "Ta 5d": 0.33, "C 2p": 0.066, "Sb 5s": 0.018, "Sb 5p": 0.16}}, "ground_state": {"method": "r²SCAN", "program": "our DFT code", "energy_above_hull_meV_per_atom": 99, "magnetic_order": "none"}, "notes_on_the_results": {"notes": ["Part of Ta 5d lies far down, among the s bands, which pull its lower mark down to −8.9 eV, so that isn't given as a value.", "Within 1.5 eV of the Fermi level the density of states, per eV and atom and averaged over about 0.1 eV, is highest (0.82) at the upper end of that range. Within 1.5 eV of the Fermi level it is lowest (0.25) at −0.10 eV."]}, "run_times": {"this_property": ["Our DFT code, r²SCAN single point with density of states (24 atoms, 7×7×7 k-mesh, 14×14×14 k-mesh for the density of states): 10 min on 16 vCPUs (Intel Xeon)."]}}